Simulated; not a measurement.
{"formula": "Sc2Rh3Al", "space_group": "Cmmm", "property": "optical response and colour of a metal", "method": {"name": "r²SCAN", "program": "dft", "known_error": "In our tests on 21 metals, its reflectance near 633 nm missed the measured one by 4 percentage points in the median, but by 19 to 28 in copper, TiN and AuAl₂, and in an earlier test by 38 in VN."}, "notes": ["The spectrum is that of independent particles, without local fields or spin–orbit coupling. The free electrons' damping isn't calculated, but taken as 0.1 eV. The transitions between bands are smeared by 0.1 eV, and their lifetimes, which would smooth peaks and dips, are left out.", "A reflectance is a flat surface's at normal incidence, and the colour is that of its mirror reflection in daylight. They and ε are means over polarisations. The film is free-standing and has that mean ε, and the sunlight is AM1.5G. The sphere is far smaller than the wavelength, and a value for a range is a mean over photon energy. The dip is the lowest clear local minimum from 390 to 750 nm, and its place is only rough.", "The lowest plasmon is taken as the first energy at which ε₁ rises through zero with an ε₂ under 2, or under 5 if that zero is sharp. The strongest peak of energy loss can lie far higher. Over 8 eV ε₁ often grazes zero, so the plasmon can be many eV wide, and another zero could have counted. Its energy hasn't been tested against measurement."], "structure": {"cell": {"a": 4.398, "b": 13.21, "c": 3.176}, "sites": [["Sc", "4i", 0, 0.3372, 0], ["Rh", "2c", 0.5, 0, 0.5], ["Rh", "4j", 0, 0.1609, 0.5], ["Al", "2a", 0, 0, 0]], "relaxed_in": "r²SCAN", "starting_structure": "a calculated one from the Alexandria database"}, "values": {"unscreened_plasma_energy_of_free_electrons_eV": 2.36, "least_unscreened_plasma_energy_over_polarisations_eV": 2.31, "polarisation_of_plasmon_and_onset": "none, as they are those of the mean ε", "lowest_plasmon_eV": 14.08, "interband_onset_eV": null, "reflectance_percent": {"450 nm": 36, "550 nm": 46, "633 nm": 54, "650 nm": 55}, "permittivity_at_633_nm": {"ε1": -2.6, "ε2": 15}, "dip_in_reflectance": {"wavelength_nm": 410, "reflectance_percent": 33}, "interband_ε2": {"0.5 eV": 91, "0.75 eV": 65, "1 eV": 43, "1.25 eV": 29, "1.5 eV": 24, "2 eV": 14, "3 eV": 8.6, "5 eV": 15}, "plasmonic_quality_−ε1/ε2_at_633_nm": 0.18, "colour_CIELAB": {"L*": 74, "a*": 2, "b*": 11, "C*": 12}, "sunlight_absorbed_by_an_opaque_piece_percent": 44, "daylight_through_a_10_nm_film_percent": 34, "width_of_hyperbolic_range_eV": 0.0, "absorption_of_a_small_sphere_in_water_um2_per_um3": {"400 to 700 nm": 19, "700 to 1350 nm": 5.5}, "mean_interband_ε2_from_800_to_2500_nm": 46}, "ground_state": {"method": "r²SCAN", "program": "dft", "energy_above_hull_meV_per_atom": 32, "magnetic_order": "none"}, "notes_on_the_results": {"notes": ["The free electrons' plasma energy is 2.36 eV (2.3 along a, 2.4 along b and 2.3 along c). The mean ε₁ first rises through zero at 0.14 eV, but with an ε₂ of 216 that is too damped to count as a plasmon. The lowest zero that is sharp, or has little loss, is the plasmon at 14.08 eV.", "Up to 8 eV, the mean ε₂ of the transitions between bands has a local peak of 17 at 4.6 eV. It is already over 1 at 0.3 eV, the lowest energy that is looked at, so no onset is given. A clear window, in which it stays under 1 just above the plasmon, is looked for only where the plasmon lies under 5 eV.", "At 633 nm, by axis, ε is −5.0 + 14i along a, −5.3 + 14i along b and 2.4 + 17i along c. Depending on the polarisation, it reflects 56% along a, 57% along b and 49% along c, a contrast of 7 points by the unrounded values.", "Between 0.5 and 5 eV, a small sphere of it in water absorbs with its most prominent peak at 2.72 eV, where its cross-section for each volume is 24 μm² per μm³ and ε is 1.5 + 8.7i for the polarisation that absorbs most. By 5 eV that cross-section has risen further, to 35. The sphere's plasmon needs ε₁ near −3.5 and a small ε₂.", "From 1.69 eV to 2.44 eV, ε₁ is negative for one polarisation and positive for another, and that is the widest of several such stretches. But to count as hyperbolic it has to be larger in size than ε₂ in both, and no such range is 0.05 eV wide. Within that stretch it comes nearest at 1.84 eV, where ε is −7.1 + 16i along a, −7.1 + 16i along b and 3.4 + 16i along c."]}, "run_times": {"this_property": ["r²SCAN single point with independent-particle optics (6 atoms, 640 k-points, 160-point k-mesh for the optics, 94 bands, k·p interpolation between the k-points): 56 s on 4 vCPUs (AMD EPYC)."]}}